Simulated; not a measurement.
{"material": "amorphous Al₀.₉Pr₀.₁O₁.₅ on GaN", "family": "amorphous insulators on GaN and silicon carbide", "design": {"channel": "GaN", "host": "Al", "guest": "Pr", "share": 0.1, "nitrogen": 0}, "what": "one cell of amorphous Al₀.₉Pr₀.₁O₁.₅", "formula": "Al43Pr5O72", "method": "Quenched from the melt with the learned potential PET-MAD, which also gave the vibrations, and relaxed with its cell in r²SCAN (our DFT code). The gap with vibrations is from one snapshot, so its difference from the gap at rest is noisy. A gap is at Γ. It passes over one filled level for every 20 anions, and up to as many empty ones that are spread over fewer than ten atoms. Our DFT code is version 0.2.0, and VASP is version 6.6.1, in our patched build r10. PET-MAD gives forces in two ways, as the gradient of its energy and by a quicker direct prediction, which needn't agree with it. This cell was quenched with the gradient, and the glasses in the method's own check against measurements with the direct forces. The optical permittivity is from r²SCAN in VASP.", "check_against_measurements": {"summary": "Barriers for holes were compared with 18 photoemission values from three groups, mostly of simple oxides on GaN. A change of insulator within one group's values was 0.63 eV off, against 1.03 eV for predicting no change, but among the metal oxides alone it was hardly better than predicting no change. Barriers for electrons failed the same check (1.6 eV off, no better than no change), and oxynitrides, the interface's own dipole and the other properties are unchecked.", "properties": {"barrier for holes": {"bar": "missed, with an error in a change of 0.63 eV, where 0.5 was allowed and predicting no change gives 1.03", "least_change_taken_as_resolved": "0.65 eV"}}, "failed": {"barrier for electrons": "an error in a change of 1.63 eV, against a bar of 0.50 and 1.60 for predicting no change"}}, "known_limit": "Against 12 measured cases on GaN and SiC, ten of this method's conduction edges were within about 0.8 eV, as often high as low. MgO's was about 3 eV too low, and that of an oxide of Al and Ti 1.5 eV too high. So a change in the barrier for electrons between insulators was no better than predicting none. Where our DFT code holds a lanthanide's 4f shell in the core, it uses pslibrary's PAW files with an added f projector. That projector was set by agreement with VASP, so a repeat in VASP isn't wholly independent.", "caveats": ["The learned potential treated Pr as La. DFT has Pr with its 4f shell in the core, so the edges leave out any 4f levels.", "By our own rule, a cell is partly crystallised if its cations' strongest Bragg peak is over half a perfect crystal's. Glassy ones have 0.15 to 0.4 of it, and some lie between.", "The hybrid's gaps of these glasses can miss those of real films by about 2 eV either way. Silica's is 9.9 eV against a measured 8.9 (Afanas'ev and Stesmans, 2000), and MgO's barriers on GaN are 2.3 eV for holes and 0.1 for electrons, against a measured 1.2 and 2.8 (Supardan and colleagues, 2019)."], "quench_ps": 14.1, "partly_crystallised": false, "density_g_cm3": 3.267, "optical_permittivity_zz": 2.736, "gap_ev": {"r2scan": 4.358, "hse06": 5.43, "dielectric_dependent_pbe0": 7.294, "dielectric_dependent_pbe0_with_vibrations": 7.102}, "cations": {"Al": {"anions_around": 4.349, "median_bond_angstrom": 1.795}, "Pr": {"anions_around": 6.8, "median_bond_angstrom": 2.496}}, "largest_force_left_ev_angstrom": 0.029, "structure_from_learned_potential": {"lattice_angstrom": [[11.536, 0.0, 0.0], [0.0, 11.536, 0.0], [0.0, 0.0, 11.536]], "sites_fractional": [["O", 0.894, 0.3624, 0.8444], ["O", 0.5852, 0.3821, 0.3399], ["O", 0.5244, 0.0103, 0.3681], ["O", 0.1464, 0.7594, 0.7284], ["O", 0.2049, 0.8495, 0.5118], ["Al", 0.6087, 0.9961, 0.5057], ["Al", 0.9684, 0.3355, 0.3032], ["O", 0.9268, 0.1744, 0.3227], ["O", 0.7094, 0.0203, 0.6228], ["Pr", 0.5314, 0.4606, 0.0115], ["O", 0.9562, 0.8205, 0.6143], ["O", 0.5687, 0.7098, 0.3987], ["Al", 0.7954, 0.5336, 0.4254], ["O", 0.258, 0.1293, 0.8599], ["Al", 0.9278, 0.2537, 0.7065], ["O", 0.5556, 0.8511, 0.5544], ["Al", 0.7483, 0.164, 0.5796], ["O", 0.282, 0.5648, 0.3143], ["O", 0.0422, 0.004, 0.4396], ["Al", 0.59, 0.4808, 0.64], ["Al", 0.178, 0.0068, 0.5152], ["Pr", 0.0115, 0.2088, 0.9895], ["Al", 0.4895, 0.1897, 0.6213], ["Al", 0.0067, 0.156, 0.457], ["Al", 0.3479, 0.2584, 0.8667], ["O", 0.5808, 0.913, 0.8096], ["O", 0.1202, 0.6242, 0.4466], ["O", 0.3986, 0.1875, 0.2453], ["Al", 0.7828, 0.5826, 0.1416], ["O", 0.9619, 0.9175, 0.8342], ["Pr", 0.7566, 0.9865, 0.8131], ["O", 0.7328, 0.7342, 0.655], ["O", 0.142, 0.5736, 0.0789], ["Al", 0.6344, 0.7605, 0.9952], ["O", 0.5011, 0.5848, 0.1917], ["Al", 0.2309, 0.4893, 0.9545], ["Pr", 0.3874, 0.8226, 0.3748], ["O", 0.8868, 0.6387, 0.484], ["O", 0.1073, 0.0188, 0.0043], ["O", 0.4859, 0.0418, 0.6108], ["Al", 0.0194, 0.8992, 0.9742], ["Al", 0.3742, 0.7643, 0.8702], ["Al", 0.7428, 0.3296, 0.8325], ["Al", 0.8747, 0.6935, 0.6237], ["O", 0.0535, 0.4633, 0.2617], ["Al", 0.2528, 0.0128, 0.9627], ["O", 0.6738, 0.6415, 0.9101], ["O", 0.6216, 0.2624, 0.5743], ["O", 0.341, 0.6714, 0.54], ["O", 0.0583, 0.3064, 0.4287], ["Al", 0.6103, 0.7012, 0.5538], ["O", 0.5767, 0.0962, 0.1087], ["Al", 0.7001, 0.1817, 0.0665], ["Al", 0.4001, 0.1183, 0.3741], ["Al", 0.3505, 0.6003, 0.1772], ["O", 0.7119, 0.105, 0.4345], ["O", 0.3767, 0.8209, 0.7239], ["O", 0.7042, 0.4528, 0.126], ["O", 0.1371, 0.1609, 0.5577], ["O", 0.3469, 0.4997, 0.0611], ["Al", 0.7057, 0.6183, 0.7665], ["Al", 0.1266, 0.5872, 0.2977], ["O", 0.463, 0.4221, 0.5839], ["Al", 0.0498, 0.883, 0.7145], ["O", 0.2419, 0.4406, 0.5603], ["O", 0.6733, 0.2823, 0.9572], ["O", 0.7754, 0.2119, 0.7382], ["O", 0.6709, 0.4497, 0.7675], ["O", 0.8994, 0.1866, 0.5666], ["O", 0.1322, 0.3696, 0.0019], ["Al", 0.6101, 0.6609, 0.2615], ["O", 0.437, 0.2585, 0.7408], ["O", 0.2979, 0.0196, 0.4187], ["O", 0.819, 0.0904, 0.0246], ["Al", 0.43, 0.1505, 0.1065], ["Al", 0.041, 0.4519, 0.106], ["O", 0.155, 0.9897, 0.6801], ["O", 0.4209, 0.2558, 0.9988], ["Al", 0.528, 0.3376, 0.4651], ["O", 0.4807, 0.765, 0.9819], ["O", 0.2926, 0.8681, 0.945], ["O", 0.3256, 0.4138, 0.8417], ["O", 0.5593, 0.623, 0.685], ["O", 0.0932, 0.5354, 0.8428], ["Al", 0.5876, 0.9919, 0.2239], ["Al", 0.7871, 0.1239, 0.3056], ["O", 0.9341, 0.8691, 0.0959], ["Al", 0.3355, 0.3841, 0.681], ["Al", 0.4996, 0.9072, 0.688], ["Al", 0.1307, 0.3284, 0.5661], ["Al", 0.807, 0.9487, 0.0945], ["O", 0.9536, 0.3249, 0.1421], ["O", 0.8315, 0.3987, 0.355], ["O", 0.7137, 0.8884, 0.9939], ["Al", 0.0342, 0.6867, 0.0936], ["Al", 0.709, 0.3741, 0.2582], ["O", 0.6791, 0.5315, 0.5258], ["O", 0.7447, 0.989, 0.2322], ["Al", 0.258, 0.5651, 0.4737], ["O", 0.4257, 0.2237, 0.482], ["O", 0.9229, 0.5776, 0.0871], ["O", 0.3213, 0.7543, 0.1775], ["O", 0.8727, 0.5896, 0.739], ["O", 0.7282, 0.2294, 0.21], ["Al", 0.1432, 0.6765, 0.8549], ["Al", 0.3939, 0.8555, 0.0836], ["O", 0.6877, 0.7049, 0.1297], ["O", 0.2202, 0.2822, 0.6986], ["O", 0.0232, 0.1681, 0.7865], ["Al", 0.9732, 0.4762, 0.7734], ["O", 0.3569, 0.0184, 0.0753], ["O", 0.0076, 0.3798, 0.6552], ["Al", 0.265, 0.7705, 0.6276], ["Al", 0.1603, 0.141, 0.7234], ["Pr", 0.0153, 0.8021, 0.4156], ["O", 0.0628, 0.7141, 0.2399], ["O", 0.0724, 0.757, 0.9626], ["O", 0.7489, 0.5959, 0.2946], ["O", 0.2877, 0.6399, 0.8805], ["O", 0.5093, 0.8699, 0.1904]]}, "structure_after_r2scan": {"lattice_angstrom": [[11.758, 0.029, 0.201], [0.029, 11.563, 0.194], [0.201, 0.194, 11.284]], "sites_fractional": [["O", 0.8866, 0.3594, 0.8379], ["O", 0.5925, 0.3767, 0.3395], ["O", 0.5277, 0.0138, 0.3761], ["O", 0.1489, 0.761, 0.736], ["O", 0.2056, 0.8487, 0.5155], ["Al", 0.6128, 0.996, 0.5131], ["Al", 0.9685, 0.3379, 0.2998], ["O", 0.9254, 0.1757, 0.3228], ["O", 0.713, 0.0151, 0.6289], ["Pr", 0.5412, 0.4718, 0.011], ["O", 0.9614, 0.8143, 0.6162], ["O", 0.5701, 0.716, 0.3922], ["Al", 0.7978, 0.5429, 0.4145], ["O", 0.2484, 0.1317, 0.8689], ["Al", 0.9251, 0.252, 0.7075], ["O", 0.5589, 0.8501, 0.5548], ["Al", 0.749, 0.1611, 0.5831], ["O", 0.279, 0.5546, 0.3158], ["O", 0.0505, 0.0061, 0.4381], ["Al", 0.5865, 0.4836, 0.6344], ["Al", 0.1791, 0.0076, 0.5192], ["Pr", 0.02, 0.2081, 0.9916], ["Al", 0.4919, 0.1812, 0.6328], ["Al", 0.0084, 0.1555, 0.4559], ["Al", 0.3385, 0.2605, 0.8727], ["O", 0.6016, 0.8677, 0.8165], ["O", 0.1229, 0.6214, 0.4538], ["O", 0.3983, 0.1867, 0.2491], ["Al", 0.779, 0.5932, 0.1262], ["O", 0.9594, 0.9203, 0.8356], ["Pr", 0.7687, 0.9886, 0.8172], ["O", 0.7335, 0.7329, 0.6401], ["O", 0.136, 0.5723, 0.0527], ["Al", 0.6249, 0.7754, 0.9648], ["O", 0.5062, 0.5816, 0.1962], ["Al", 0.2443, 0.4883, 0.9597], ["Pr", 0.3957, 0.8299, 0.3836], ["O", 0.8892, 0.6472, 0.4684], ["O", 0.1028, 0.0169, 0.0137], ["O", 0.4978, 0.0335, 0.6351], ["Al", 0.0151, 0.9022, 0.979], ["Al", 0.3609, 0.7612, 0.8806], ["Al", 0.7382, 0.3295, 0.8298], ["Al", 0.8738, 0.6933, 0.6137], ["O", 0.0568, 0.4638, 0.2538], ["Al", 0.248, 0.0119, 0.9734], ["O", 0.6638, 0.6387, 0.9028], ["O", 0.6214, 0.2558, 0.5809], ["O", 0.3398, 0.6721, 0.5412], ["O", 0.0588, 0.3046, 0.4227], ["Al", 0.6151, 0.7017, 0.5444], ["O", 0.5758, 0.1023, 0.11], ["Al", 0.6991, 0.1858, 0.0657], ["Al", 0.405, 0.1193, 0.3823], ["Al", 0.3603, 0.6007, 0.1863], ["O", 0.7128, 0.1058, 0.4378], ["O", 0.3786, 0.8189, 0.7304], ["O", 0.7088, 0.4592, 0.119], ["O", 0.1348, 0.1611, 0.5582], ["O", 0.352, 0.5081, 0.0654], ["Al", 0.7017, 0.6164, 0.7562], ["Al", 0.127, 0.5802, 0.3047], ["O", 0.4652, 0.4217, 0.5808], ["Al", 0.0507, 0.8781, 0.7164], ["O", 0.2452, 0.4346, 0.554], ["O", 0.6644, 0.2904, 0.9595], ["O", 0.7731, 0.2065, 0.7435], ["O", 0.665, 0.4478, 0.7628], ["O", 0.8986, 0.1824, 0.5686], ["O", 0.1423, 0.3663, 0.001], ["Al", 0.6105, 0.6684, 0.2514], ["O", 0.4263, 0.254, 0.7426], ["O", 0.3059, 0.0203, 0.4318], ["O", 0.8171, 0.0959, 0.0192], ["Al", 0.4291, 0.1514, 0.1074], ["Al", 0.0427, 0.4515, 0.096], ["O", 0.1534, 0.9891, 0.6855], ["O", 0.4152, 0.259, 1.0], ["Al", 0.5319, 0.3315, 0.4681], ["O", 0.4713, 0.7644, 0.9853], ["O", 0.2872, 0.8675, 0.9585], ["O", 0.3227, 0.4151, 0.8373], ["O", 0.5585, 0.6245, 0.6787], ["O", 0.0752, 0.5392, 0.826], ["Al", 0.5871, 0.9958, 0.2272], ["Al", 0.7886, 0.1262, 0.3052], ["O", 0.9255, 0.8746, 0.1019], ["Al", 0.333, 0.3784, 0.6769], ["Al", 0.5122, 0.8892, 0.7003], ["Al", 0.1313, 0.3262, 0.5622], ["Al", 0.8016, 0.9524, 0.0957], ["O", 0.9537, 0.3293, 0.1373], ["O", 0.8339, 0.4061, 0.3492], ["O", 0.709, 0.8989, 0.9965], ["Al", 0.0343, 0.6816, 0.0933], ["Al", 0.7155, 0.3777, 0.2539], ["O", 0.6818, 0.5359, 0.5191], ["O", 0.7406, 0.9938, 0.2352], ["Al", 0.2608, 0.5663, 0.4758], ["O", 0.432, 0.2179, 0.4917], ["O", 0.9218, 0.5818, 0.0831], ["O", 0.3285, 0.754, 0.1948], ["O", 0.8612, 0.5832, 0.7273], ["O", 0.7327, 0.2329, 0.2072], ["Al", 0.1339, 0.6672, 0.8623], ["Al", 0.3935, 0.8577, 0.091], ["O", 0.679, 0.7098, 0.1103], ["O", 0.2153, 0.2804, 0.699], ["O", 0.0187, 0.1663, 0.7895], ["Al", 0.9649, 0.4751, 0.7615], ["O", 0.3559, 0.0202, 0.0787], ["O", 0.0051, 0.3764, 0.6474], ["Al", 0.2676, 0.7696, 0.6348], ["Al", 0.1569, 0.1402, 0.7271], ["Pr", 0.0312, 0.8041, 0.4142], ["O", 0.0701, 0.7071, 0.2375], ["O", 0.0686, 0.7627, 0.9636], ["O", 0.7476, 0.6057, 0.2835], ["O", 0.2796, 0.6361, 0.8789], ["O", 0.5065, 0.8783, 0.1947]]}, "run_times": ["r²SCAN and HSE06 on the channel's crystal in our DFT code (4 atoms): 11 s on 16 vCPUs (Intel Xeon).", "melt and quench of the insulator on the channel with PET-MAD, 10 runs (302 atoms): 837 to 2,326 s each on 16 vCPUs (AMD EPYC, Intel Xeon).", "r²SCAN relaxation of the stack in our DFT code, 10 runs (392 atoms): 402 to 1,560 s each on 16 vCPUs (AMD EPYC, Intel Xeon).", "melt, quench and vibrations of the glass with PET-MAD, on its energy's gradient, 6 runs (120 atoms): 4,096 to 5,014 s each on 4 vCPUs (AMD EPYC).", "r²SCAN relaxation of the glass in our DFT code, 6 runs (120 atoms): 87 to 189 s each on 16 vCPUs (AMD EPYC, Intel Xeon).", "levels of the glass in our DFT code, once with HSE06 and twice with dielectric-dependent PBE0, 6 runs (120 atoms): 158 to 333 s each on 16 vCPUs (AMD EPYC, Intel Xeon)."]}